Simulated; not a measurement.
{"material": "amorphous Hf₅₆Al₄₄ oxide", "nominal_atomic_percent": {"Al": 15.83, "Hf": 20.14, "O": 64.03}, "how_its_cells_were_made": "The learned potential PET-MAD-S 1.6 cooled 6 melts of about 101 atoms (starting temperature 4000 to 4400 K) at 89 to 97 K/ps, with its pressure corrected to DFT's, to 45% of their starting temperature, and then to 300 K in a few ps. VASP, in r²SCAN+rVV10 without spin, then relaxed each glass's atoms and volume at 0 K. Springs kept the hot anions from pairing. So fast a quench leaves more disorder than a real glass has, and the composition may really crystallise or unmix.", "cell": "Number 6 of 6. One cell's values scatter about the glass's.", "atoms_in_the_cell": {"Al": 16, "Hf": 21, "O": 66}, "structure": {"method": "A learned potential's quench, last relaxed in r²SCAN+rVV10 by our DFT code.", "cubic_cell_side_angstrom": 10.523, "positions_angstrom": {"Al": [[6.7, 7.82, 8.31], [1.34, 3.07, 9.83], [3.65, 0.99, 5.37], [3.01, 6.84, 2.87], [7.81, 8.86, 4.9], [0.62, 5.41, 1.42], [0.81, 0.92, 3.01], [4.92, 8.84, 6.15], [5.97, 0.31, 4.16], [9.23, 3.01, 0.96], [1.08, 6.21, 5.43], [2.92, 4.19, 4.61], [3.85, 4.73, 10.14], [7.31, 3.36, 4.69], [2.99, 2.9, 1.96], [5.43, 4.72, 2.55]], "Hf": [[8.96, 7.64, 10.33], [8.77, 2.45, 7.73], [6.67, 4.73, 9.56], [8.59, 6.51, 3.09], [9.56, 0.67, 5.22], [5.17, 2.94, 6.98], [3.01, 10.35, 8.35], [10.43, 4.0, 3.85], [6.41, 2.19, 1.33], [10.26, 8.23, 7.21], [0.58, 8.62, 3.54], [3.87, 6.05, 7.45], [0.75, 5.45, 8.45], [6.58, 0.11, 8.97], [7.91, 5.73, 6.53], [3.88, 10.45, 1.94], [5.97, 7.27, 1.1], [0.18, 0.21, 9.73], [2.94, 7.81, 10.35], [8.26, 10.23, 1.88], [1.63, 2.7, 6.91]], "O": [[10.44, 3.54, 8.08], [10.38, 10.21, 2.22], [0.12, 7.29, 9.19], [7.88, 0.12, 4.09], [2.1, 6.45, 1.36], [7.69, 7.08, 5.07], [8.57, 4.66, 4.59], [3.54, 8.32, 8.53], [6.05, 9.21, 4.85], [8.92, 0.74, 8.72], [7.76, 3.27, 10.52], [3.95, 3.87, 3.16], [2.23, 1.26, 2.16], [9.07, 8.49, 3.63], [2.56, 5.97, 4.32], [10.02, 6.06, 6.71], [4.88, 6.3, 10.2], [1.93, 6.36, 7.01], [10.24, 2.05, 3.78], [0.42, 4.65, 10.34], [8.97, 9.47, 6.18], [4.67, 0.33, 9.28], [7.66, 8.2, 1.73], [1.67, 1.47, 8.9], [4.09, 0.15, 3.86], [2.21, 3.92, 8.37], [8.04, 4.37, 8.1], [0.06, 6.18, 3.81], [6.22, 6.22, 7.83], [9.33, 9.55, 0.11], [5.45, 1.59, 5.37], [0.75, 8.01, 5.46], [4.44, 8.68, 0.98], [7.54, 6.21, 10.46], [8.26, 2.24, 5.73], [0.83, 10.41, 4.49], [8.43, 1.76, 1.95], [4.63, 6.4, 2.46], [2.52, 2.33, 4.94], [3.79, 4.35, 6.2], [9.95, 6.89, 1.43], [6.45, 4.22, 5.95], [3.58, 9.97, 6.35], [6.1, 0.23, 2.39], [3.48, 1.72, 7.15], [1.12, 4.28, 5.49], [4.48, 7.2, 6.07], [2.68, 5.98, 9.37], [7.09, 0.55, 0.26], [2.47, 8.56, 2.87], [0.05, 2.09, 0.21], [10.5, 1.54, 6.69], [5.41, 4.11, 0.78], [6.64, 1.99, 8.05], [2.06, 9.68, 10.36], [6.13, 9.21, 7.43], [6.49, 3.24, 3.14], [1.45, 3.98, 2.55], [6.89, 5.78, 2.43], [4.42, 1.78, 1.37], [8.41, 7.54, 8.0], [4.83, 4.18, 8.66], [0.79, 9.69, 8.04], [9.53, 4.44, 2.03], [6.82, 8.58, 9.85], [2.77, 3.51, 0.31]]}}, "density": {"method": "The volume that VASP's r²SCAN+rVV10 gave after the learned potential's quench.", "known_error": "It was 4% from the measured density (root mean square) in 45 oxide glasses and dense films.", "g_per_cm3": 7.46}, "thermal_conductivity": {"method": "Calculated by the harmonic theory of Allen and Feldman, in r²SCAN+rVV10 without spin, by our plane-wave PAW DFT code. That relaxed the cell's atoms again at its volume, to 0.003 eV/Å, and found its force constants by perturbation theory, at 500 eV and Γ. They were interpolated to 4×4×4 wavevectors, with the long-ranged forces of the Born charges. A mode's diffusivity sums its couplings to the others by the heat flux, and we gave that sum's delta function a Gaussian's standard deviation of 1.3 meV, which is four spacings of the lower half of the modes. The modes have Bose–Einstein statistics, and the structure is frozen at every temperature. Anharmonicity, the long free paths of sound waves, any electrons' heat and a film's interfaces are left out.", "known_error": "It usually reads low, and it failed its check on films. For about 55 bulk oxide glasses at room temperature, it gave a median 0.8 of the measured value, and 0.65 to 1.1 for eight in ten. About a quarter of those were measured as diffusivities, which we multiplied by our own heat capacities. For 19 oxide and nitride films the median was 0.8 too, but that range was 0.5 to 1.6, and it predicted the changes between one laboratory's films no better than assuming none. In–Zn and In–Ga–Zn oxides read 0.45 to 0.75, and no oxide of Hf or Zr could be checked. Other temperatures are nearly unchecked, and the cold values can be much lower still, as Si₃N₄'s was at 100 K.", "at_300_k_w_per_m_k": 0.899, "along_x_y_and_z_at_300_k_w_per_m_k": [0.933, 0.933, 0.829], "by_temperature_w_per_m_k": {"100 K": 0.371, "150 K": 0.552, "200 K": 0.701, "250 K": 0.814, "300 K": 0.899, "400 K": 1.01, "500 K": 1.07, "600 K": 1.11}}, "dielectric_response": {"method": "Perturbation theory in r²SCAN+rVV10 by our DFT code, on a shifted 2×2×2 mesh, with the ions' part from the harmonic modes at Γ. One soft mode can dominate that part in a cell.", "known_error": "These weren't themselves checked against measurements. In 356 oxide cells both constants were a median 2% above those of a method in VASP, whose static constant erred by about 25% against measured oxides. That one was 1.6 to 1.8 times too high for five of nine films with much La or Zr, and only 0.4 to 0.6 of the four highest measured constants, those of Nb₂O₅, SrTa₂O₆, LaLuO₃ and a bismuth borate.", "electronic_dielectric_constant": 3.89, "static_dielectric_constant": 18.5, "mean_born_charges_e": {"Al": 2.98, "Hf": 4.88, "O": -2.28}}, "run_times": ["r²SCAN+rVV10 relaxation, perturbation theory with a field and Allen–Feldman sums in our DFT code (103 atoms): 632 s on 16 vCPUs (AMD EPYC)."]}